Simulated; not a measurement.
{"formula": "La4FeIn", "space_group": "Immm", "property": "relaxed structure and formation energy", "method": {"name": "r²SCAN", "program": "dft", "known_error": "On magnetic metals in our tests, it missed measured formation enthalpies by 0.08 eV per atom and volumes by 2% on average. Its competing phases and elements may have used any of our builds. Put on one zero, their energies agreed within 0.13 meV per atom in nine of ten, but about one magnetic run in fifty ended in another state."}, "notes": ["The hull is built from a list of measured and predicted phases of these elements, in the same method. Most of those were relaxed by a learned potential and then loosely by DFT, which in a few left the potential's cell as it was.", "In our tests the cohesive energies of 22 transition metals missed by 0.4 eV per atom on average, and a compound carries its elements' errors in proportion.", "The states at the Fermi level are averaged over about 0.1 eV.", "A label such as La1 counts that element's sites, in the structure's order.", "The formation energy is relative to double hcp La, ferromagnetic bcc Fe and tetragonal In.", "Our list of phases has no other structure of this formula, so none was compared.", "r²SCAN puts the magnetic metals Cr, Fe and Co too low in energy beside many of their compounds, so one that has been made can seem unstable, most of all where that element is among its competing phases. In our tests, the formation energies of CoSb, Co₂P, Zr₂Co, HfCo₂, FeGe, FeSi and Cr₃Si lay about 0.1 to 0.2 eV per atom above measured ones, but those of Pt's alloys with Cr or Fe (CrPt₃, FePt, FePt₃ and Fe₃Pt) lay about as far below.", "r²SCAN can give a metal moments that are too large, or that the real one lacks, and can choose the wrong order."], "structure": {"cell": {"a": 6.14, "b": 7.405, "c": 16.025}, "sites": [["La", "4g", 0, 0.2811, 0], ["La", "4i", 0, 0, 0.188], ["La", "8l", 0, 0.237, 0.3802], ["Fe", "4e", 0.3093, 0, 0], ["In", "4j", 0.5, 0, 0.3047]], "relaxed_in": "r²SCAN", "before_relaxation": {"source": "a guess, made by putting other elements into a known structure and scaling its cell", "space_group": "C2/c", "cell": {"a": 9.084, "b": 14.591, "c": 6.354, "beta": 119.02}, "sites": [["La", "8f", 0.1205, 0.1884, 0.0835], ["La", "8f", 0.2294, 0.436, 0.3322], ["Fe", "4e", 0, 0.0076, 0.25], ["In", "4e", 0, 0.6227, 0.25]]}}, "values": {"formation_energy_eV_per_atom": -0.182, "energy_above_hull_meV_per_atom": 79, "cohesive_energy_eV_per_atom": 3.98, "band_gap_eV": 0.0, "states_at_fermi_level_per_eV_per_atom": 0.82, "unenhanced_sommerfeld_coefficient_mJ_per_K2_per_mol_of_atoms": 1.94, "density_g_per_cm3": 6.62, "volume_Å3_per_atom": 30.36, "magnetic_order": "antiferromagnetic", "kind_of_order_is_decided_in_this_method": true, "net_moment_μB_per_formula_unit": 0.0, "dimensions_of_bonding": 3, "is_polar": false, "nearest_neighbours_Å": {"Fe–Fe": 2.34, "La–Fe": 2.82, "La–La": 3.24, "La–In": 3.52}, "neighbours": {"La1": "2 Fe at 2.82 Å (85° apart), 7 La (1 at 3.24, 4 at 3.62 and 2 at 3.66 Å) and 2 In at 3.52 Å", "La2": "8 La (2 at 3.54, 2 at 3.66 and 4 at 3.80 Å), 2 Fe at 3.56 Å and 4 In (2 at 3.60 and 2 at 3.70 Å)", "La3": "2 Fe at 2.97 Å (46° apart), 8 La at 3.51 to 3.90 Å and 3 In (1 at 3.55 and 2 at 3.74 Å)", "Fe": "1 Fe at 2.34 Å and 8 La (2 at 2.82, 4 at 2.97 and 2 at 3.56 Å)", "In": "12 La at 3.52 to 3.74 Å [anticuboctahedron]"}, "lowest_mixture_of_other_formulas": [{"formula": "La3In", "space_group": "P6_3/mmc", "share_of_atoms": 0.667, "formation_energy_eV_per_atom": -0.392, "structure_is_by_analogy": true}, {"formula": "Fe", "share_of_atoms": 0.167}, {"formula": "La", "share_of_atoms": 0.167}], "energy_above_that_mixture_meV_per_atom": 79}, "notes_on_the_results": {"notes": ["DFT reaches this structure both by itself and after a learned potential has taken the relaxation's first steps. No distortion of lower symmetry was looked for, except any that an order of spins or orbitals brings, so the crystal may be unstable against one.", "The crystal's relaxation began in space group C2/c with 12 atoms in the primitive cell, and ended within 0.03 Å of the higher symmetry of space group Immm.", "The La₃In in the mixture lies 6 meV per atom below a measured form, which is in space group Pm-3m (COD 1538828)."]}, "run_times": {"relaxation_and_ground_state": ["The learned potential PET-OMat, first guess at the structure, which DFT may not use (12 atoms): 11 s on 4 vCPUs (AMD EPYC).", "r²SCAN single point, 3 runs (12 atoms): from 41 s (96 k-points, light settings) to 68 s (36 k-points, spin-polarised) on 4 vCPUs (Intel Xeon), summing to 2.5 min.", "r²SCAN single point, 32 runs (spin-polarised): from 21 s (12 atoms, 96 k-points, light settings) to 1.9 min (24 atoms, 48 k-points, light settings) on 16 vCPUs, summing to 28 min.", "r²SCAN relaxation, 9 runs (spin-polarised): from 21 s (12 atoms, 45 k-points, 2 steps) to 9.2 min (24 atoms, 60 k-points, 20 steps) on 16 vCPUs (Intel Xeon), summing to 28 min.", "r²SCAN single point with band energies (24 atoms, 120 k-points, bands at 166 k-points, spin-polarised): 5.4 min on 16 vCPUs (Intel Xeon).", "Together these used 17 vCPU-hours."]}}